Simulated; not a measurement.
{"formula": "GeTe", "space_group": "R3m", "property": "point defect", "of": {"defect": "Ni on Ge's site"}, "method": {"name": "HSE06 supercell at one k-point, with the atoms relaxed from where r²SCAN+rVV10 left them after a search in PBEsol, and corrected for its size, with r²SCAN+rVV10's changes of energy in a larger supercell of 100 atoms", "program": "VASP 6.6.1, with our DFT code for the band gap and the permittivities, our DFT code for the step to the valence-band top and the gap's change on relaxing, and pydefect 0.10.1 for the correction", "known_error": "Twelve levels of V to Ni in five semiconductors, none an oxide or halide, lay 0.2 eV too near the valence band on average and up to 0.75; those tests had no larger supercell and no relaxation in the hybrid. Any check of this hybrid's levels against measurement, here or in the notes, used r²SCAN's step from the supercell's highest filled level to the valence-band top. None was repeated with the hybrid's own step, which is used here. That step is calculated in our DFT code, and is taken to be the same in VASP."}, "notes": ["Charges from +2 to −2 were calculated, in a supercell of 50 atoms whose images lie 10.8 Å apart. There, at one mean-value k-point, away from Γ, VASP relaxed 37 defect structures with PBEsol, and then, with r²SCAN+rVV10, the best at each charge that the defect held. A relaxation stops, often at its first step in the second functional, once it is predicted to gain under 4 meV more in the first or 8 meV in the second, and that gain is counted. One that runs out of steps may have up to 50 meV left. The size correction (after Kumagai and Oba) uses a static permittivity of 39 to 104 by axis.", "The remaining notes are on the crystal's structure and ground state.", "A real form can lie above another if it is made at high pressure or temperature. DFT can also misrank two forms, as r²SCAN puts rutile above anatase, and hcp Co above bcc.", "Without spin–orbit coupling, a narrow gap in r²SCAN+rVV10 of a compound of Sb, Te, Hg or Tl can be too wide as well as too narrow."], "caution": "Some of these results are doubtful; see the notes after them.", "values": {"host_band_gap_eV": 0.73, "stable_charges": [0, -2], "further_charges_may_be_stable": true, "transition_levels": [{"charges": "0/-2", "above_valence_band_eV": 0.47, "below_conduction_band_eV": 0.25}]}, "structure": {"cell": {"a": 4.172, "c": 10.81}, "sites": [["Ge", "3a", 0, 0, 0], ["Te", "3a", 0, 0, 0.4677]], "relaxed_in": "r²SCAN+rVV10", "starting_structure": "a calculated one from the Materials Project"}, "ground_state": {"method": "r²SCAN+rVV10", "program": "our DFT code", "energy_above_hull_meV_per_atom": 24, "magnetic_order": "none"}, "notes_on_the_results": {"notes": ["VASP then relaxed the perfect cell and five of the defect's structures in HSE06, on the same lattice but without dispersion forces. The perfect cell's atoms moved by up to 0.01 Å, which gained 0.02 eV, and the defect's structures were given the same moves beforehand. The valence-band top is the perfect cell's highest level, moved by HSE06's own step from its k-point to the true top, and the gap of 0.7 eV is HSE06's by our DFT code. These values leave out spin–orbit coupling, which narrows the ground state's gap by 0.08 eV. The step from the perfect cell's highest filled level to the valence-band top is 0.48 eV, by two HSE06 runs in our DFT code: the relaxed perfect supercell at its one k-point, and the crystal's own cell on a k-mesh, with its atoms given that part of the supercell's moves which keeps the crystal's symmetry. Having only one k-point shifts that level, usually downwards through the exact exchange, and counting the step from it cancels that error.", "With r²SCAN+rVV10, VASP also relaxed the states that are stable or nearly so in a larger supercell, of 100 atoms whose images lie 14.0 Å apart, and corrected them likewise. That changed their energies by −0.17 eV at 0, +0.07 eV at −1 and +0.06 eV at −2. HSE06 wasn't run in that cell, and its energies at those charges are given the same changes. A still larger cell might move a level by up to as much again, either way.", "As the Fermi level rises through the gap, the defect's charge goes from 0 to −2. (0/−2) lies 0.47 eV above the valence-band top and 0.25 eV below the conduction-band bottom. It takes more than one electron at once, but there the charge −1 lies 0.08 eV higher, so near that a negative U isn't shown. No positive state was found to be stable in the gap.", "Counting from the valence-band top, the study from r²SCAN+rVV10's energies, in the same gap, has (0/−2) at 0.22 eV.", "At a charge of 0, with two unpaired electrons and 82% of the atoms' spin on one Ni, it has 6 Te at 2.68 to 3.11 Å, where Ge had 6 Te at 2.80 to 3.24 Å. At a charge of −2, it has 3 Ge at 2.44 to 2.62 Å and 4 Te at 2.48 to 2.92 Å, where Ge had 6 Te at 2.80 to 3.24 Å, and lies 2.8 Å off the site.", "In HSE06 some of the charge is in a band at a charge of +2 and +1, so those are left out.", "The defect's own relaxation in HSE06 gained 0.02 eV at 0, 0.12 eV at −1 and 0.02 eV at −2.", "The following capture's numbers are only for information, and aren't settled, since one of its two states isn't counted as stable. At a charge of −2 the defect can capture a hole from the valence-band top, which frees 0.39 eV. The atoms then move, by 6.4 amu^½ Å in mass-weighted distance, and give 0.36 eV to phonons, so the emission peaks at 0.03 eV. Of that relaxation, 0.02 eV is the correction for the cell's size, mostly for the ions' polarisation beyond it. The motion and its forces are only those within the cell. By the forces that set off that motion, the phonons' mean energy is 17 meV, and so the Huang–Rhys factor is 22. That makes the band 0.18 eV wide at half its height in the cold, and 0.33 eV at 300 K. The two states' parabolas cross 0.00 eV up, which is the classical barrier to capture without light. Any error in HSE06's gap passes into these energies. This capture is at the level (−1/−2), 0.39 eV above the valence-band top and 0.33 eV below the conduction-band bottom. That isn't among the levels above, since the state at a charge of −1 misses being stable by 0.08 eV where it comes nearest. In that state, with one unpaired electron and 85% of the atoms' spin on one Ni, it has 3 Ge at 2.40 to 2.76 Å and 3 Te at 2.56 Å, where Ge had 6 Te at 2.80 to 3.24 Å, and lies 2.8 Å off the site.", "Where Ni has a partly filled d or f shell, its levels are less sure, since its starting structures and spins are r²SCAN's, and a hybrid too can misplace such a shell. That near the conduction-band bottom, and at so high a charge, (0/−2) may not lie in the gap at all, given the error of the correction for the cell's size.", "At a charge of −2 it has moved so far that it is really an interstitial beside a vacancy. An electron that might trap itself beside it wasn't sought. Only the nearest neighbours are listed, so longer bonds may be left out.", "The remaining notes are on the crystal's structure and ground state.", "The crystal lies 24 meV per atom above another structure of this formula, one from Alexandria in space group R-3m, whose strongest bonds, judged by their lengths, form layers."]}, "run_times": {"this_property": ["Our DFT code, r²SCAN single point, 2 runs (2 atoms): 4 s (9×9×9 k-mesh) and 7 s (196 k-points) on 4 vCPUs (Intel Xeon).", "Our DFT code, r²SCAN single point with band energies, 4 runs (2 atoms): from 4 s (432 k-points, bands at 45 k-points) to 12 s (432 k-points, bands at 249 k-points) on 4 vCPUs, summing to 24 s.", "Our DFT code, HSE06 single point with band energies (2 atoms, 7×7×7 k-mesh, bands at 8 k-points): 24 s on 16 vCPUs (AMD EPYC).", "Our DFT code, r²SCAN DFPT Γ-point phonons, permittivity and Born charges with their ground state (2 atoms, 9×9×9 k-mesh, 18×18×18 k-mesh for the density and further k-points of its own for the field's response): 2.0 min on 4 vCPUs (AMD EPYC).", "pydefect, finite-size charge corrections, 46 runs: 2 to 3 s each on 4 vCPUs, summing to 99 s.", "Our DFT code, HSE06 single point of the perfect supercell for the step to the valence-band top (50 atoms, 1 k-point): 50 s on 16 vCPUs (Intel Xeon).", "Our DFT code, HSE06 single point with band edges, on the relaxed atoms, for the step to the valence-band top (2 atoms, 448 k-points): 31 s on 16 vCPUs (Intel Xeon).", "Our DFT code, HSE06 single point with band edges for the step to the valence-band top (2 atoms, 448 k-points): 7 s on 16 vCPUs (Intel Xeon).", "Its runs, timed or not, include those on the perfect crystal, and the semilocal search for the defect's structures."]}}